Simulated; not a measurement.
{"material": "amorphous SiO₂/largely crystalline HfO₂ with an oxide layer of 75% Pr and 25% Gd", "family": "dipole layers between amorphous silica and largely crystalline hafnia", "design": {"dopant": "Pr", "codopant": "Gd", "share": 25}, "added_cations_1e14_per_cm2": {"Gd": 1.81, "Pr": 5.44}, "method": "Learned potentials made this structure. NEP89 quenched the two films, and PET-MAD relaxed them, and then, with every mass set to 25 u, melted the middle of the stack at 5000 K, held it at 3200 K for 4.5 ps, cooled it to 1400 K in 9 ps and then to 100 K, and relaxed it. r²SCAN in VASP at 420 eV (PAW, Γ point, dipole correction) then relaxed it for up to 12 steps, towards 0.12 eV/Å. Atoms tagged 0 stayed where the potentials put them, and those tagged 2 moved as one body. A threshold shift is the vacuum step of a blank, which is the same stack with a layer of HfO₂, less this stack's. The learned potential is poor for open 4f shells, so it melted Y in place of Gd, and only the DFT relaxation tells the two apart. There Gd is trivalent, with its 4f electrons held in the core, so their levels are left out of the gap. The learned potential is poor for open 4f shells, so it melted La in place of Pr, and only the DFT relaxation tells the two apart. There Pr is trivalent, with its 4f electrons held in the core, so their levels are left out of the gap. Our DFT code has no PAW file of Eu, Gd or Yb with 4f in the core, so VASP calculated these cells. The undoped ones are our DFT code's.", "check_against_measurements": "This method missed its check: for six elements, differences between mean shifts were 0.32 V off, where 0.25 was allowed and predicting no change gives 0.44. That supports a large change's direction, and not its size. The other quantities are unchecked. Measured with Gd alone, in other stacks: about −0.35 V from a cap of unknown dose, though +0.11 V without the gate's silicon overlayer (Caraveo-Frescas et al., Applied Physics Letters, 2012). No measured shift was compared for Pr.", "limits": "There is no silicon channel, gate metal or fixed charge, and the layer was put at the interface by hand. The potentials have no explicit long-range electrostatics. PET-MAD's energies favour large dipoles more than r²SCAN's do, so it probably exaggerates differences between layers. The slab's free faces can set its gap. The melt's height is fixed by an assumed volume for each oxide, which the added thickness mostly repeats.", "note": "This is one small glass. Its step scatters from glass to glass by 0.6 to 1.2 V, depending on the layer, so only the mean of many is a prediction. A state's shares are of its weight inside VASP's PAW spheres, and another division would give other shares.", "caution": "Some of these results are doubtful; see the notes after them.", "zero_of_the_shifts": "The blank only adds HfO₂ to HfO₂, which should shift nothing, yet its vacuum step lies 0.26 ± 0.05 V from that of the stack with no layer, for an unknown cause. So the zero of these shifts is unsure by about that much, and those from the blank were mostly more negative than the measured ones.", "threshold_shift_of_all_cells_V": {"mean": -0.551, "standard_error": 0.065, "cells": 128, "mean_from_the_stack_with_no_layer": -0.287}, "r2SCAN": {"vacuum_step_hafnia_less_silica_eV": -0.212, "slab_gap_eV": 4.108, "highest_filled_state_shares": {"Si": 0.0, "O": 0.95, "Hf": 0.05, "Pr": 0.01, "Gd": 0.0}, "lowest_empty_state_shares": {"Si": 0.05, "O": 0.2, "Hf": 0.52, "Pr": 0.22, "Gd": 0.01}, "threshold_shift_V": -1.193, "largest_force_left_eV_per_angstrom": 1.268, "dopants": {"Gd": {"effective_coordination_number": 5.87, "oxygen_bond_angstrom": 2.34, "share_of_its_oxygens_on_Si": 0.09, "share_of_its_oxygens_on_Hf": 1.0}, "Pr": {"effective_coordination_number": 5.66, "oxygen_bond_angstrom": 2.417, "share_of_its_oxygens_on_Si": 0.61, "share_of_its_oxygens_on_Hf": 0.54}}, "Si_O_Si_bridges": 40, "oxygens_on_one_Si": 16, "O_O_bonds": 0}, "structure_from_the_learned_potentials": {"cell_angstrom": [10.5, 10.5, 29.0], "elements": "Si O Si O O Si Si O Si O O O O Si O Si O O O O Si O Si O O Si Si Si O O O O Si O O Si O O O Si O O O Si O Si O O O O O O O Si Si O O O O O O O Si Si Si O Si O O Si O O O Hf O O O Hf Hf O Hf O O O O O O O O O O Hf O O O Hf O O O Hf O O O O O Hf O O O Hf O Hf O Hf Hf O Hf O O O O O Hf Hf O Hf Hf O O O Hf O Hf Hf O O Hf O O O Hf O Hf Hf Pr O Gd O O O Pr Gd O Pr O Pr Pr O O O O O Pr O", "tags": "00001100011011111111101000011110101011010100110101001100111000000000110012211121221212212221111111212211222122122122121112221111221221122122211111111111111111111111", "positions_angstrom": [[4.75, 7.036, 8.651], [2.42, 5.132, 5.905], [0.911, 1.338, 6.17], [9.968, 1.146, 5.401], [8.326, 0.902, 12.07], [7.288, 5.644, 9.366], [4.015, 5.354, 6.283], [6.361, 6.863, 8.861], [9.177, 10.267, 5.834], [5.909, 9.59, 14.548], [4.876, 3.106, 11.782], [8.077, 5.046, 8.004], [9.636, 4.541, 12.792], [4.816, 2.368, 13.229], [8.738, 3.209, 10.749], [0.433, 7.418, 13.819], [3.67, 7.865, 12.961], [6.364, 1.848, 13.55], [3.322, 4.411, 10.137], [2.251, 8.865, 9.281], [1.88, 4.699, 9.441], [4.184, 5.686, 7.892], [3.315, 9.995, 10.058], [8.884, 2.545, 8.116], [4.571, 6.675, 5.494], [6.017, 2.934, 6.258], [1.333, 4.062, 6.498], [8.291, 1.656, 10.689], [6.181, 7.616, 12.058], [6.176, 4.691, 10.151], [2.22, 0.253, 10.967], [9.097, 10.41, 7.474], [10.141, 3.62, 11.544], [2.568, 8.235, 5.514], [4.14, 6.985, 10.128], [8.727, 3.839, 7.142], [10.213, 8.116, 9.814], [6.925, 1.284, 9.872], [7.56, 3.459, 6.053], [4.724, 4.517, 10.98], [10.188, 4.301, 6.505], [8.709, 1.645, 14.877], [1.618, 2.688, 5.664], [0.97, 7.788, 8.866], [1.463, 6.256, 9.112], [9.316, 7.53, 11.041], [4.386, 8.223, 7.59], [5.903, 9.734, 17.613], [6.209, 0.022, 7.51], [9.563, 0.861, 9.916], [0.701, 8.116, 7.332], [10.209, 9.089, 5.313], [0.706, 4.183, 10.469], [4.597, 7.522, 11.648], [6.171, 10.5, 5.88], [0.667, 1.459, 7.77], [8.398, 6.253, 10.475], [4.616, 5.666, 12.135], [4.405, 0.564, 9.244], [5.818, 1.536, 5.418], [7.659, 10.104, 5.304], [1.819, 3.884, 8.02], [4.148, 8.184, 5.968], [5.887, 1.155, 8.619], [1.2, 8.951, 6.028], [4.926, 4.071, 5.865], [9.696, 1.158, 8.36], [5.078, 9.391, 5.378], [0.956, 8.982, 13.719], [7.242, 2.34, 14.814], [1.77, 10.483, 6.04], [5.759, 2.565, 7.828], [1.252, 4.027, 20.133], [4.11, 2.486, 23.272], [0.109, 9.489, 21.684], [1.527, 7.834, 20.049], [8.642, 2.602, 18.216], [5.484, 9.316, 19.526], [6.776, 7.736, 22.169], [3.102, 4.586, 16.343], [4.112, 5.984, 23.271], [2.966, 0.736, 23.694], [1.212, 3.012, 15.052], [5.408, 7.734, 23.641], [6.36, 6.692, 15.033], [0.112, 5.988, 21.683], [5.36, 9.488, 21.685], [6.676, 4.781, 19.789], [0.157, 4.235, 23.638], [7.886, 2.486, 21.88], [7.888, 5.986, 21.878], [1.186, 4.166, 16.675], [6.905, 7.851, 20.114], [9.642, 7.297, 14.863], [3.619, 10.04, 19.063], [0.818, 5.89, 19.552], [4.057, 8.074, 15.884], [0.586, 9.022, 17.589], [8.216, 4.236, 23.691], [8.068, 6.275, 19.581], [5.357, 2.487, 21.685], [2.968, 7.737, 23.693], [10.289, 7.034, 12.286], [9.602, 7.654, 19.253], [0.106, 2.485, 21.681], [9.361, 2.485, 23.268], [2.965, 4.236, 23.696], [4.038, 0.977, 13.184], [5.407, 4.235, 23.641], [9.364, 9.485, 23.272], [9.778, 4.393, 15.978], [9.361, 5.985, 23.269], [0.16, 0.737, 23.64], [4.469, 3.061, 16.535], [1.524, 4.236, 22.168], [2.638, 9.487, 21.881], [9.927, 3.188, 14.347], [5.36, 5.985, 21.684], [4.964, 7.218, 18.59], [8.191, 9.042, 16.676], [6.482, 2.19, 16.27], [8.218, 0.738, 23.696], [4.112, 9.486, 23.27], [6.774, 0.736, 22.17], [0.707, 6.151, 17.49], [6.195, 8.444, 16.072], [4.806, 5.233, 19.006], [6.609, 0.419, 19.883], [2.635, 2.487, 21.883], [2.639, 5.985, 21.881], [2.901, 1.409, 18.636], [5.408, 0.738, 23.643], [1.524, 0.735, 22.166], [9.609, 7.674, 16.958], [2.838, 5.718, 18.978], [7.886, 9.486, 21.888], [1.526, 7.736, 22.167], [1.355, 0.805, 19.944], [8.217, 7.733, 23.695], [0.159, 7.737, 23.64], [6.774, 4.236, 22.167], [3.392, 1.331, 16.709], [0.166, 9.468, 19.544], [10.24, 2.566, 19.499], [2.832, 7.844, 17.887], [9.5, 4.782, 19.358], [7.832, 4.245, 17.099], [4.462, 9.212, 10.985], [8.058, 6.401, 17.555], [1.576, 6.415, 14.332], [3.301, 9.711, 14.375], [7.693, 0.611, 17.966], [0.172, 2.336, 12.407], [7.701, 6.127, 13.42], [7.604, 3.932, 14.653], [3.861, 5.958, 14.487], [6.483, 9.948, 12.343], [8.563, 8.771, 11.694], [5.598, 4.651, 17.248], [4.494, 3.397, 14.437], [1.118, 2.606, 17.977], [4.09, 3.014, 18.639], [0.222, 10.465, 11.978], [9.424, 0.482, 19.325]]}, "structure_after_r2SCAN": {"cell_angstrom": [10.5, 10.5, 29.0], "elements": "Si O Si O O Si Si O Si O O O O Si O Si O O O O Si O Si O O Si Si Si O O O O Si O O Si O O O Si O O O Si O Si O O O O O O O Si Si O O O O O O O Si Si Si O Si O O Si O O O Hf O O O Hf Hf O Hf O O O O O O O O O O Hf O O O Hf O O O Hf O O O O O Hf O O O Hf O Hf O Hf Hf O Hf O O O O O Hf Hf O Hf Hf O O O Hf O Hf Hf O O Hf O O O Hf O Hf Hf Pr O Gd O O O Pr Gd O Pr O Pr Pr O O O O O Pr O", "tags": "00001100011011111111101000011110101011010100110101001100111000000000110012211121221212212221111111212211222122122122121112221111221221122122211111111111111111111111", "positions_angstrom": [[4.75, 7.036, 8.651], [2.42, 5.132, 5.905], [0.911, 1.338, 6.17], [9.968, 1.146, 5.401], [8.231, 1.176, 12.167], [7.257, 5.609, 9.35], [4.015, 5.354, 6.283], [6.361, 6.863, 8.861], [9.177, 10.267, 5.834], [5.473, 9.281, 14.348], [4.567, 2.79, 11.48], [8.077, 5.046, 8.004], [9.22, 4.557, 12.686], [4.106, 2.112, 12.9], [8.617, 3.28, 10.568], [0.161, 7.573, 13.73], [3.348, 7.685, 12.72], [5.54, 1.4, 13.393], [3.222, 4.496, 10.136], [2.227, 8.866, 9.256], [1.803, 4.735, 9.418], [4.184, 5.686, 7.892], [3.208, 10.145, 9.875], [8.884, 2.545, 8.116], [4.571, 6.675, 5.494], [6.017, 2.934, 6.258], [1.333, 4.062, 6.498], [8.238, 1.712, 10.672], [5.972, 7.732, 11.879], [6.132, 4.607, 10.097], [2.058, 0.579, 10.455], [9.097, 10.41, 7.474], [9.945, 3.781, 11.449], [2.568, 8.235, 5.514], [4.091, 7.06, 10.105], [8.727, 3.839, 7.142], [10.152, 8.035, 9.737], [6.887, 1.223, 9.891], [7.56, 3.459, 6.053], [4.654, 4.333, 10.913], [10.188, 4.301, 6.505], [7.882, 1.381, 14.78], [1.618, 2.688, 5.664], [0.97, 7.788, 8.866], [1.491, 6.276, 9.026], [9.275, 7.558, 11.018], [4.386, 8.223, 7.59], [5.209, 9.308, 17.306], [6.209, 0.022, 7.51], [9.504, 0.876, 9.934], [0.701, 8.116, 7.332], [10.209, 9.089, 5.313], [0.555, 4.351, 10.417], [4.404, 7.791, 11.515], [6.171, 10.5, 5.88], [0.667, 1.459, 7.77], [8.296, 6.261, 10.499], [4.792, 5.354, 12.165], [4.375, 0.59, 9.101], [5.818, 1.536, 5.418], [7.659, 10.104, 5.304], [1.819, 3.884, 8.02], [4.148, 8.184, 5.968], [5.887, 1.155, 8.619], [1.2, 8.951, 6.028], [4.926, 4.071, 5.865], [9.696, 1.158, 8.36], [5.078, 9.391, 5.378], [0.708, 9.129, 13.575], [6.455, 2.106, 14.548], [1.77, 10.483, 6.04], [5.759, 2.565, 7.828], [0.247, 3.74, 19.706], [3.218, 2.172, 22.834], [-0.782, 9.176, 21.246], [0.693, 7.48, 19.615], [7.915, 2.357, 17.976], [4.52, 9.03, 19.126], [5.884, 7.422, 21.732], [2.193, 4.29, 15.766], [3.22, 5.671, 22.833], [2.075, 0.423, 23.256], [0.285, 2.57, 14.915], [4.517, 7.421, 23.204], [5.864, 6.372, 14.647], [-0.78, 5.674, 21.246], [4.468, 9.175, 21.248], [5.879, 4.601, 19.188], [-0.735, 3.922, 23.201], [6.994, 2.172, 21.443], [6.996, 5.673, 21.441], [0.37, 3.892, 16.382], [5.992, 7.63, 19.701], [9.242, 7.404, 14.557], [2.732, 9.733, 18.484], [-0.095, 5.606, 19.112], [3.691, 7.686, 15.71], [-0.071, 8.79, 17.187], [7.324, 3.923, 23.254], [7.19, 6.198, 19.096], [4.465, 2.174, 21.247], [2.076, 7.423, 23.255], [10.283, 7.034, 12.193], [8.764, 7.518, 18.838], [-0.785, 2.171, 21.243], [8.47, 2.171, 22.831], [2.074, 3.923, 23.259], [3.044, 0.932, 12.964], [4.516, 3.921, 23.203], [8.472, 9.172, 22.834], [8.96, 4.153, 15.643], [8.469, 5.671, 22.831], [-0.732, 0.424, 23.203], [3.647, 2.912, 16.116], [0.633, 3.923, 21.73], [1.746, 9.173, 21.444], [9.116, 2.892, 14.046], [4.468, 5.672, 21.246], [3.87, 6.944, 18.524], [7.583, 8.945, 16.326], [5.672, 2.157, 15.995], [7.326, 0.424, 23.258], [3.22, 9.173, 22.833], [5.883, 0.423, 21.733], [-0.152, 5.968, 17.037], [5.752, 8.002, 15.854], [3.893, 4.976, 18.665], [5.682, 0.15, 19.519], [1.743, 2.173, 21.445], [1.747, 5.672, 21.444], [2.128, 1.121, 18.122], [4.516, 0.424, 23.205], [0.632, 0.422, 21.729], [8.945, 7.537, 16.564], [1.859, 5.229, 18.37], [6.995, 9.173, 21.45], [0.635, 7.422, 21.73], [0.583, 0.499, 19.535], [7.326, 7.42, 23.258], [-0.733, 7.424, 23.202], [5.882, 3.922, 21.73], [2.749, 1.066, 16.226], [-0.528, 9.154, 19.137], [9.533, 2.07, 19.114], [1.94, 7.37, 17.273], [8.589, 4.791, 18.672], [7.048, 4.059, 16.898], [4.256, 9.439, 10.996], [7.1, 6.451, 17.082], [1.306, 6.761, 14.473], [3.063, 9.534, 14.374], [6.898, 0.318, 17.632], [0.007, 2.502, 12.262], [7.037, 5.742, 12.887], [6.913, 3.591, 14.064], [3.486, 5.78, 14.208], [6.567, 9.9, 12.426], [8.536, 8.848, 11.595], [4.602, 4.595, 16.831], [3.87, 3.227, 14.052], [0.403, 2.238, 17.594], [3.289, 2.738, 18.2], [0.452, 10.788, 11.94], [8.664, 0.133, 18.943]]}, "notes_on_the_results": {"known_limit": "Where our DFT code holds a lanthanide's 4f shell in the core, it uses pslibrary's PAW files with an added f projector. That projector was set by agreement with VASP, so a repeat in VASP isn't wholly independent. "}, "run_times": ["melt and quench of 2 cells with the learned potential PET-MAD, 64 runs (164 atoms): 1,934 to 5,823 s each on 4 vCPUs (AMD EPYC, Intel Xeon).", "r²SCAN relaxation in VASP, 128 runs (164 atoms): 898 to 4,539 s each on 16 vCPUs (AMD EPYC, Intel Xeon).", "HSE06 single point in VASP, 4 runs (164 atoms): 1,324 to 2,390 s each on 16 vCPUs (AMD EPYC, Intel Xeon)."]}